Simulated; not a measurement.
{"formula": "PuBr2Cl6", "space_group": "C2/c", "property": "Bader charges", "method": {"name": "r²SCAN+rVV10, with Bader's analysis of the density", "program": "our DFT code", "known_error": "In our tests on over 100 crystals, our DFT code's and VASP's mean charges of an element differed by 0.01 e in the median, and by about 0.3 e at most, in perchlorates, where our DFT code's match a calculation with all the electrons."}, "notes": ["Sites are numbered by element in the order of the structure's list, and are given only where an element's atoms differ by 0.05 e or more.", "A Bader charge is not an oxidation state: in a salt it's usually smaller, and in an alloy it also counts how the atoms share the space.", "Our own script averages the atoms' charges, and gives any maximum of the density on a bond between two like atoms of a non-metal or metalloid to those atoms.", "The values leave out spin–orbit coupling.", "The remaining notes are on the crystal's structure and ground state.", "A partly filled 5f shell has several states in r²SCAN, and a calculation can end in one that is up to 0.1 eV per atom above the lowest, with another gap and another ranking of the magnetic orders.", "r²SCAN puts the filled 5f levels of plutonium too high and the empty ones too low, so the real gap may be much wider than r²SCAN's, as it was by 1.5 to 2 eV in our tests of three dioxides.", "r²SCAN+rVV10 can choose the wrong magnetic order, or give one to a crystal that really has none."], "caution": "The crystal's structure or ground state is in some doubt; see the notes after the results.", "values": {"mean_charges_e": {"Pu": 2.23, "Br": 0.2, "Cl": -0.44}, "charges_of_unlike_sites_e": {"Cl1": -0.6, "Cl2": -0.53, "Cl3": -0.19}, "mean_basin_volumes_Å3": {"Pu": 18.4, "Br": 32.5, "Cl": 32.0}}, "structure": {"cell": {"a": 13.13, "b": 12.013, "c": 7.223, "beta": 98.28}, "sites": [["Pu", "4e", 0, 0.0872, 0.25], ["Br", "8f", 0.1353, 0.4984, 0.1593], ["Cl", "8f", 0.1044, 0.0738, 0.9588], ["Cl", "8f", 0.1205, 0.2254, 0.4139], ["Cl", "8f", 0.1334, 0.3691, 0.91]], "relaxed_in": "r²SCAN+rVV10", "starting_structure": "a calculated one from the Alexandria database"}, "ground_state": {"method": "r²SCAN+rVV10", "program": "our DFT code", "energy_above_hull_meV_per_atom": 62, "magnetic_order": "ferromagnetic", "kind_of_order_is_decided_in_this_method": false}, "notes_on_the_results": {"notes": ["The basins leave out 2% of the cell, where the density is under 0.001 electrons per bohr³.", "The remaining notes are on the crystal's structure and ground state.", "The ground state's moments on plutonium are the spins alone, without the orbital moments that spin–orbit coupling brings. The real moments on plutonium, and their order, may be quite different, or they may vanish.", "The magnetic order is undecided, since the lowest states are too close to rank with confidence."]}, "run_times": {"this_property": ["Our DFT code, r²SCAN+rVV10 single point with Bader charges (18 atoms, 80 k-points, spin-polarised): 88 s on 16 vCPUs (Intel Xeon)."]}}